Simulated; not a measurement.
{"formula": "MgFeP2O7", "space_group": "P-1", "property": "electric field gradients and quadrupole couplings", "method": {"name": "r²SCAN+U (U = 2.5 eV on Fe)", "program": "dft", "known_error": "In our tests on 74 crystals, none a known magnet or with a U, 83 quadrupole couplings lay typically 10% from the measured ones, but small ones can be far off, and in four salts with nearly degenerate d orbitals Fe's Mössbauer splittings were mostly 1.6 to 3 times too large."}, "notes": ["The gradients are for atoms at rest. Vzz is the tensor's principal value of largest size. A coupling is the size of eQVzz/h, for the isotope's tabulated quadrupole moment Q (Stone, IAEA, INDC(NDS)-0833, 2021). A site's number counts its element's sites in the structure's order.", "The gradients are those of the magnetic state, whose order, uneven filling of the orbitals or slight distortion can give a site a gradient or an asymmetry that the structure's symmetry forbids. Where it makes a site's atoms differ, the largest is given. An NQR line leaves out the hyperfine field of that order, which would split it.", "The remaining notes are on the crystal's structure and ground state.", "In our tests on oxides, the gap in r²SCAN with a U missed measured ones by 0.5 eV on average, and was about as often too wide as too narrow.", "r²SCAN+U can choose the wrong magnetic order, or give one to a crystal that really has none."], "caution": "Some of these results are doubtful; see the notes after them.", "structure": {"cell": {"a": 6.145, "b": 6.7, "c": 7.012, "alpha": 77.73, "beta": 64.78, "gamma": 79.95}, "sites": [["Mg", "2i", 0.1946, 0.1619, 0.3814], ["Fe", "2i", 0.4091, 0.3073, 0.6968], ["P", "2i", 0.1426, 0.635, 0.195], ["P", "2i", 0.2661, 0.8195, 0.7435], ["O", "2i", 0.0949, 0.9242, 0.6394], ["O", "2i", 0.0954, 0.7547, 0.9871], ["O", "2i", 0.1123, 0.3299, 0.629], ["O", "2i", 0.2169, 0.4137, 0.167], ["O", "2i", 0.3204, 0.7485, 0.2164], ["O", "2i", 0.4041, 0.6287, 0.6467], ["O", "2i", 0.4455, 0.9607, 0.7274]], "relaxed_in": "r²SCAN+U (U = 2.5 eV on Fe)", "starting_structure": "a calculated one from the Materials Project"}, "values": {"sites": {"Mg": {"Vzz_1e21_V_per_m2": -1.56, "asymmetry": 0.97, "isotope": "25Mg", "quadrupole_coupling_size_MHz": 7.52, "highest_NQR_line_MHz": 2.0}, "Fe": {"Vzz_1e21_V_per_m2": 11.7, "asymmetry": 0.65}, "P1": {"Vzz_1e21_V_per_m2": 6.26, "asymmetry": 0.42}, "P2": {"Vzz_1e21_V_per_m2": 4.35, "asymmetry": 0.13}, "O1": {"Vzz_1e21_V_per_m2": 9.13, "asymmetry": 0.36, "isotope": "17O", "quadrupole_coupling_size_MHz": 5.65, "highest_NQR_line_MHz": 1.65}, "O2": {"Vzz_1e21_V_per_m2": 13.1, "asymmetry": 0.49, "isotope": "17O", "quadrupole_coupling_size_MHz": 8.14, "highest_NQR_line_MHz": 2.34}, "O3": {"Vzz_1e21_V_per_m2": 9.08, "asymmetry": 0.68, "isotope": "17O", "quadrupole_coupling_size_MHz": 5.62, "highest_NQR_line_MHz": 1.57}, "O4": {"Vzz_1e21_V_per_m2": 8.9, "asymmetry": 0.28, "isotope": "17O", "quadrupole_coupling_size_MHz": 5.51, "highest_NQR_line_MHz": 1.63}, "O5": {"Vzz_1e21_V_per_m2": 9.42, "asymmetry": 0.13, "isotope": "17O", "quadrupole_coupling_size_MHz": 5.83, "highest_NQR_line_MHz": 1.74}, "O6": {"Vzz_1e21_V_per_m2": 8.31, "asymmetry": 0.66, "isotope": "17O", "quadrupole_coupling_size_MHz": 5.14, "highest_NQR_line_MHz": 1.44}, "O7": {"Vzz_1e21_V_per_m2": 8.72, "asymmetry": 0.48, "isotope": "17O", "quadrupole_coupling_size_MHz": 5.4, "highest_NQR_line_MHz": 1.56}}}, "ground_state": {"method": "r²SCAN+U", "program": "dft", "energy_above_hull_meV_per_atom": 31, "magnetic_order": "antiferromagnetic"}, "notes_on_the_results": {"notes": ["Where the asymmetry is near 1, Vzz's sign and axis say little.", "The remaining notes are on the crystal's structure and ground state.", "The crystal lies 31 meV per atom above another structure of this formula, one from the Materials Project in space group P-1 too but with its atoms arranged differently.", "The electrons with a U may settle in several states, and this is the lowest that a search found in this cell."]}, "run_times": {"this_property": ["r²SCAN+U single point with electric field gradients (44 atoms, 90 k-points, spin-polarised): 1.9 min on 16 vCPUs (AMD EPYC)."]}}